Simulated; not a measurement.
{"formula": "Rb2CrVS4", "space_group": "C2/c", "property": "relaxed structure and formation energy", "method": {"name": "r²SCAN+rVV10", "program": "dft", "known_error": "On compounds with a large volume per atom in our tests, it missed measured formation enthalpies by 0.06 eV per atom and volumes by 1.7% on average. Its competing phases and elements may have used any of our builds. Put on one zero, their energies agreed within 0.13 meV per atom in nine of ten, but about one magnetic run in fifty ended in another state."}, "notes": ["A learned potential took the relaxation's first steps, and DFT finished it. No distortion of lower symmetry was looked for, except any that an order of spins or orbitals brings, so the crystal may be unstable against one.", "The hull is built from a list of measured and predicted phases of these elements, in the same method. Most of those were relaxed by a learned potential and then loosely by DFT, which in a few left the potential's cell as it was.", "In our tests the cohesive energies of 22 transition metals missed by 0.4 eV per atom on average, and a compound carries its elements' errors in proportion.", "A label such as S1 counts that element's sites, in the structure's order.", "Our list of phases has no other structure of this formula, so none was compared.", "Its gap is called direct or indirect in the zone of the magnetic cell, which is twice as large as the crystal's primitive cell and folds its bands.", "Without a U, the gap in r²SCAN+rVV10 of a compound with moments on an open d shell can be several times too narrow.", "r²SCAN+rVV10 can choose the wrong magnetic order, or give one to a crystal that really has none."], "values": {"formation_energy_eV_per_atom": -1.208, "energy_above_hull_meV_per_atom": 104, "cohesive_energy_eV_per_atom": 4.04, "band_gap_eV": 0.55, "gap_is_direct": false, "least_direct_gap_eV": 0.57, "density_g_per_cm3": 3.1, "volume_Å3_per_atom": 26.96, "magnetic_order": "antiferromagnetic", "kind_of_order_is_decided_in_this_method": true, "net_moment_μB_per_formula_unit": 0.0, "dimensions_of_bonding": 3, "is_polar": false, "nearest_neighbours_Å": {"V–S": 2.21, "Cr–S": 2.26, "Rb–S": 3.43}, "neighbours": {"Rb": "8 S at 3.43 to 3.58 Å", "Cr": "4 S (2 at 2.26 and 2 at 2.30 Å) and 2 V at 2.80 and 2.84 Å [CrS₄ tetrahedron, angles 99 to 117°]", "V": "4 S (2 at 2.21 and 2 at 2.25 Å) and 2 Cr at 2.80 and 2.84 Å [VS₄ tetrahedron, angles 104 to 115°]", "S1": "1 V at 2.25 Å, 1 Cr at 2.26 Å (V–S–Cr 77°) and 4 Rb (2 at 3.43, 1 at 3.48 and 1 at 3.49 Å)", "S2": "1 V at 2.21 Å, 1 Cr at 2.30 Å (V–S–Cr 78°) and 4 Rb (1 at 3.52, 1 at 3.54 and 2 at 3.58 Å)"}, "shortest_distances_of_other_pairs_Å": {"Rb–V": 3.94, "Rb–Cr": 3.97}, "lowest_mixture_of_other_formulas": [{"formula": "RbCrS2", "space_group": "R-3m", "share_of_atoms": 0.5, "formation_energy_eV_per_atom": -1.242, "structure_is_by_analogy": true}, {"formula": "Rb3VS4", "space_group": "Pnma", "share_of_atoms": 0.333, "formation_energy_eV_per_atom": -1.405, "structure_is_from": "the Materials Project"}, {"formula": "VS", "space_group": "P6_3/mmc", "share_of_atoms": 0.167, "formation_energy_eV_per_atom": -1.338, "structure_is_from": "the Materials Project"}], "energy_above_that_mixture_meV_per_atom": 104}, "structure": {"cell": {"a": 13.205, "b": 5.644, "c": 13.317, "beta": 119.63}, "sites": [["Rb", "8f", 0.1737, 0.1472, 0.1018], ["Cr", "4e", 0, 0.8898, 0.25], ["V", "4e", 0, 0.3931, 0.25], ["S", "8f", 0.0528, 0.3602, 0.6509], ["S", "8f", 0.147, 0.1535, 0.3567]], "relaxed_in": "r²SCAN+rVV10", "before_relaxation": {"source": "a calculated one from the Alexandria database", "space_group": "Fddd", "origin_choice": 2, "cell": {"a": 5.537, "b": 13.429, "c": 24.089}, "sites": [["Rb", "16g", 0.125, 0.125, 0.3007], ["Cr", "8a", 0.125, 0.125, 0.125], ["V", "8b", 0.125, 0.125, 0.625], ["S", "32h", 0.1215, 0.2825, 0.4254]]}}, "notes_on_the_results": {"notes": ["The crystal's relaxation began in space group Fddd with 16 atoms in the primitive cell, and didn't keep that symmetry.", "Through its 4 S, Cr shares edges with 2 V. Through its 4 S, V shares edges with 2 Cr. That count leaves out Rb.", "The formation energy is relative to bcc Rb, antiferromagnetic bcc Cr, bcc V and orthorhombic S₈."]}, "run_times": {"relaxation_and_ground_state": ["The learned potential PET-OMat, first guess at the structure, which DFT may not use (16 atoms): 14 s on 4 vCPUs (AMD EPYC).", "r²SCAN+rVV10 single point (16 atoms, 20 k-points, spin-polarised): 31 s on 4 vCPUs (Intel Xeon).", "r²SCAN+rVV10 single point, 26 runs (spin-polarised): from 10 s (16 atoms, 48 k-points, light settings) to 2.4 min (32 atoms, 80 k-points, light settings) on 16 vCPUs (Intel Xeon), summing to 21 min.", "r²SCAN+rVV10 relaxation, 3 runs (spin-polarised, 6 steps): from 31 s (16 atoms, 120 k-points) to 86 s (32 atoms, 24 k-points) on 16 vCPUs (Intel Xeon), summing to 3.0 min.", "r²SCAN+rVV10 single point with band energies, 2 runs (32 atoms, 60 k-points, spin-polarised): 93 s (bands at 45 k-points) and 3.8 min (bands at 102 k-points) on 16 vCPUs (Intel Xeon).", "Together these used 7.8 vCPU-hours."]}}